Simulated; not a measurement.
{"property": "how strain changes a hop's barrier", "host": "bixbyite In2O3", "formula": "In2O3", "defect": "Mg on a site of In paired with a vacancy of In", "symbol": "Mg_In–v_In", "method": "Plane-wave PAW DFT, in a supercell of 160 sites with one k-point away from Γ, Gaussian smearing of 0.01 eV and no symmetry, at 0 K and without vibrations, dispersion or spin–orbit coupling. The starts are the lowest form and the highest saddle of the lowest path for long-range travel that a search with elastic bands had found in r²SCAN, without strain and with an older build. That path keeps the vacancy within 5.0 Å of the guest. r²SCAN relaxed the atoms to 0.005 eV/Å without strain, and to 0.01 at each strain of the series. The saddle, to twice those forces, came from a minimum-mode search that tested its curvature and order once but not its ends, and was mostly followed by relaxations across that mode and our own Newton steps along it. HSE06 and PBEsol each moved the atoms again, without strain. Each method has its own lattice and elastic constants, and its cutoff's middle is 570 eV in r²SCAN, 510 eV in HSE06 and 510 eV in PBEsol. Each relaxed cell was searched for lower electronic states. A strained one starts from the unstrained structure and magnetic order, so another form may come lower under strain. Dipoles come from the stress less the perfect supercell's, averaged over the defect's own symmetry. Charged formation energies have Kumagai and Oba's correction, with r²SCAN's static permittivity and its slope in the strain. Their dipoles take the band edge's own slope, in place of the program's estimated offset. A barrier is a plain difference of energies.", "known_error": "This kind missed its check against measurements. The main methods missed five measured migration volumes, all small, by 93% of their mean size on average. Only one was in a host with a gap, germanium, where r²SCAN has the right sign but over twice the size. No saddle's anisotropy was checked. A migration volume can depend on the supercell's size, mostly in oxides and Ge. In r²SCAN a larger supercell changed 13 of 77 migration volumes by over 10% and 0.5 Å³, with a median of 19% among those. Ten of them were among the 32 in oxides, and two among the five in Ge.", "definitions": "Strain and stress are positive in tension. The conventional cell's a lies along x and its b in the plane of x and y, and tensors are listed as xx, yy, zz, yz, xz and xy. The elastic dipole is minus the formation energy's slope in the strain, with the atoms' chemical potentials fixed. The relaxation volume is that energy's slope in the pressure, where 1 Å³ is 6.24 meV/GPa. It's the crystal's change of volume at a fixed number of sites. An atom's listed neighbours are only its nearest, and may leave out bonds that are over about a tenth longer. So these volumes and the series leave out the new site that a vacancy's atom may take elsewhere, which its formation volume and enthalpy would include. A charged defect's values depend on where its electrons go, and have the Fermi level tied to the valence band's top unless they name the conduction band. Where a strain splits either edge, dipoles and slopes take its mean. The barrier is the saddle's energy over the lowest form's, which needn't lie beside it, and leaves out the defect's formation. The migration dipole is the saddle's less the mean over the lowest form's orientations, and a positive migration volume means that pressure raises the barrier. Under biaxial strain the crystal is a film on the named plane with a free face, and under uniaxial stress a bar along the named direction with free sides, both by linear elasticity. Slopes are for the printed orientation under each equivalent plane or direction. The series takes at each sign the one that lowers the energy most, as if the defect could turn, and does so for the form and the saddle separately, so it gives the easiest copy of this hop, which needn't be enough for long-range travel. The barrier's slopes hold only while a strain splits the lowest form's orientations by less than kT.", "notes": ["The guest and the vacancy have formal charges of one sign, so the pair may not stay together.", "Another form lay within 0.15 eV of the lowest, and could fall below it under strain.", "At the charge -4: In the search this pair lay above its separated parts at every Fermi level, so it isn't bound, and would last only while they can't move.", "This charge needn't be the stable one at a given Fermi level.", "In r²SCAN the correction for the charge's images gives +6 Å³ of the relaxation volume of the lowest form, which is less sure for that.", "In r²SCAN the correction for the charge's images gives +6 Å³ of the relaxation volume of the saddle, which is less sure for that."], "host_crystal": {"space_group": "Ia-3", "a_b_c_Å": {"r²SCAN": [10.157, 10.157, 10.157], "HSE06": [10.139, 10.139, 10.139], "PBEsol": [10.161, 10.161, 10.161]}, "volume_per_atom_Å3": {"r²SCAN": 13.1, "HSE06": 13.03, "PBEsol": 13.11}, "bulk_modulus_GPa": {"r²SCAN": 169, "HSE06": 171, "PBEsol": 159}, "elastic_constants_in_r²SCAN_GPa": {"C11": 254, "C12": 127, "C44": 65}, "band_gap_eV": {"r²SCAN": 1.67, "HSE06": 2.64, "PBEsol": 1.04}, "gap_under_pressure_meV_per_GPa": {"r²SCAN": 33.7, "HSE06": 37.1, "PBEsol": 33.1}}, "lowest_form": {"charge": -4, "net_spin_μB": 0, "structure_in_r²SCAN": {"point_group_within_0.1_Å": "1", "in_words": "One Mg has 6 O at 1.96 to 2.28 Å, and lies on a site of In, which in the perfect crystal has 6 neighbours at a mean 2.19 Å. A site of In, which in the perfect crystal has 6 neighbours at a mean 2.18 Å, is empty, with 6 O at 2.45 to 2.57 Å from its middle. The host's other largest moves are O by 0.39 Å and O by 0.30 Å.", "nearest_atoms_Å": ["Mg 1.28 0.01 1.44", "O 0.41 1.15 0.10", "O 2.37 -0.99 -0.06", "O 2.84 1.34 2.24", "O -0.27 -1.36 2.23", "O 2.46 -1.42 2.68", "O 0.06 1.39 2.78", "O -0.14 1.45 -3.03", "O -2.45 -1.48 0.16", "O -2.73 1.60 -0.26", "O 0.19 -1.62 -2.60", "O -2.89 -1.17 -2.91"]}, "Bader_charges_and_volumes_in_r²SCAN": "Mg +1.76 e and 5.1 Å³; the perfect host's In +1.96 e and 12.3 Å³; the perfect host's O -1.30 e and 13.6 Å³", "elastic_dipole_eV": {"r²SCAN": [6.9, 7.2, 7.9, -2.2, 2.7, -1.6], "HSE06": [9.0, 9.3, 10.0, -2.0, 2.4, -1.4], "PBEsol": [6.0, 6.4, 7.0, -1.9, 2.3, -1.3]}, "relaxation_volume_Å3": {"r²SCAN": 7.0, "HSE06": 8.8, "PBEsol": 6.5}, "relaxation_volume_with_the_Fermi_level_at_the_conduction_band_Å3": {"r²SCAN": -14.6, "HSE06": -14.9, "PBEsol": -14.7}}, "saddle": {"charge": -4, "net_spin_μB": 0, "structure_in_r²SCAN": {"point_group_within_0.1_Å": "1", "in_words": "One Mg has 1 O at 1.92 Å and 4 O at 2.10 to 2.19 Å, and lies on a site of In, which in the perfect crystal has 6 neighbours at a mean 2.19 Å. One In lies between the sites, with 2 O at 1.94 to 1.96 Å and 1 O at 2.20 Å. A site of In, which in the perfect crystal has 6 neighbours at a mean 2.18 Å, is empty, with 6 O at 2.23 to 2.49 Å from its middle. A site of In, which in the perfect crystal has 6 neighbours at a mean 2.19 Å, is empty, with 3 O at 2.19 to 2.25 Å and 3 O at 2.46 to 2.60 Å from its middle. The host's other largest moves are O by 0.47 Å and O by 0.46 Å.", "nearest_atoms_Å": ["Mg 1.21 -1.04 2.22", "In -0.63 0.45 -0.69", "O 0.05 -0.06 1.05", "O -0.47 0.31 -2.64", "O 2.25 -1.95 0.64", "O 2.36 -2.40 3.38", "O 2.70 0.36 2.94", "O -0.39 -2.32 2.97", "O 2.33 0.35 -1.78", "O -2.61 0.60 0.25", "O 2.42 2.72 0.25", "O -0.55 2.69 0.65", "O 0.06 -2.41 -1.82", "O -2.47 -2.39 0.77", "O -2.95 -2.05 -2.21", "O -0.14 3.26 -2.28"]}, "Bader_charges_and_volumes_in_r²SCAN": "Mg +1.76 e and 5.0 Å³; In +1.84 e and 15.8 Å³", "elastic_dipole_eV": {"r²SCAN": [6.2, 7.0, 17.5, -4.0, 2.6, -3.1], "HSE06": [9.4, 9.9, 20.7, -3.7, 2.2, -3.1], "PBEsol": [5.4, 5.8, 15.9, -3.6, 2.5, -2.8]}, "relaxation_volume_Å3": {"r²SCAN": 9.7, "HSE06": 12.5, "PBEsol": 9.1}, "relaxation_volume_with_the_Fermi_level_at_the_conduction_band_Å3": {"r²SCAN": -11.9, "HSE06": -11.3, "PBEsol": -12.1}}, "hop": {"largest_moves_between_its_ends": "In by (2.1, 2.4, 0.0) Å", "barrier_eV": {"r²SCAN": 2.01, "HSE06": 1.98, "PBEsol": 1.86}, "migration_dipole_eV": {"r²SCAN": [-1.1, -0.3, 10.3, -4.0, 2.6, -3.1], "HSE06": [0.0, 0.5, 11.4, -3.7, 2.2, -3.1], "PBEsol": [-1.0, -0.6, 9.5, -3.6, 2.5, -2.8]}, "migration_volume_Å3": {"r²SCAN": 2.8, "HSE06": 3.7, "PBEsol": 2.6}, "slopes_of_the_barrier": {"meV_per_%_of_biaxial_strain": {"(0 0 1)": {"r²SCAN": 116, "HSE06": 105, "PBEsol": 111}, "(0 1 0)": {"r²SCAN": -95, "HSE06": -109, "PBEsol": -91}, "(1 0 0)": {"r²SCAN": -111, "HSE06": -119, "PBEsol": -99}}, "meV_per_%_of_strain_under_uniaxial_stress": {"[1 1 0]": {"r²SCAN": 80, "HSE06": 76, "PBEsol": 74}, "[1 -1 0]": {"r²SCAN": -1, "HSE06": -5, "PBEsol": 0}, "[1 0 -1]": {"r²SCAN": 3, "HSE06": -8, "PBEsol": 2}, "[1 0 1]": {"r²SCAN": -67, "HSE06": -66, "PBEsol": -63}, "[0 1 -1]": {"r²SCAN": -90, "HSE06": -89, "PBEsol": -81}, "[0 1 1]": {"r²SCAN": 14, "HSE06": 8, "PBEsol": 14}}}, "classical_rates_with_an_assumed_prefactor_of_1e13_per_s": {"at_400_°C": {"log10_of_hops_per_s": {"r²SCAN": -2.0, "HSE06": -1.8, "PBEsol": -0.9}, "factor_at_1_GPa_of_pressure": {"r²SCAN": 0.74, "HSE06": 0.67, "PBEsol": 0.75}, "range_of_the_methods_in_decades": 1.1}}}, "agreement_of_the_methods": "Each of the defect's volumes and slopes has 3 methods. Of the 12 that aren't close to zero, they agree on every sign, and their range is a median 13% of the largest size.", "series_in_r²SCAN": {"hydrostatic_pressure": {"volume_change_%": [-1.5, 0.0, 1.5], "pressure_GPa": [2.63, 0.0, -2.44], "lowest_form": {"mean_distance_from_Mg_to_its_2_nearest_O_Å": [2.017, 2.03, 2.044], "mean_distance_from_an_empty_site_of_In_to_its_neighbours_Å": [2.449, 2.481, 2.513]}, "saddle": {"mean_distance_from_Mg_to_its_3_nearest_O_Å": [2.037, 2.047, 2.059], "mean_distance_from_an_empty_site_of_In_to_its_neighbours_less_any_that_has_left_its_site_Å": [2.349, 2.373, 2.397]}, "barrier_eV": [2.043, 2.006, 1.955]}, "biaxial_strain_on_(0 0 1)_unless_another_is_named": {"strain_%": [-2.0, -1.0, 0.0, 1.0, 2.0], "stress_GPa": [-5.35, -2.6, 0.0, 2.47, 4.81], "volume_change_per_unit_strain": 1.0, "lowest_form": {"plane": ["(0 0 1)", "(0 0 1)", null, "(1 0 0)", "(1 0 0)"], "mean_distance_from_Mg_to_its_2_nearest_O_Å": [2.02, 2.026, 2.03, 2.04, 2.051], "mean_distance_from_an_empty_site_of_In_to_its_neighbours_Å": [2.443, 2.462, 2.481, 2.503, 2.525]}, "saddle": {"plane": ["(0 0 1)", "(0 0 1)", null, "(1 0 0)", "(1 0 0)"], "mean_distance_from_Mg_to_its_3_nearest_O_Å": [2.039, 2.043, 2.047, 2.053, 2.061], "mean_distance_from_an_empty_site_of_In_to_its_neighbours_less_any_that_has_left_its_site_Å": [2.341, 2.357, 2.373, 2.392, 2.412]}, "barrier_eV": [1.779, 1.897, 2.006, 1.897, 1.769]}, "uniaxial_stress_along_[1 1 0]_unless_another_is_named": {"strain_%": [-1.0, 0.0, 1.0], "stress_GPa": [-1.76, 0.0, 1.7], "volume_change_per_unit_strain": 0.34, "lowest_form": {"direction": ["[1 0 -1]", null, "[1 0 1]"], "mean_distance_from_Mg_to_its_2_nearest_O_Å": [2.024, 2.03, 2.032], "mean_distance_from_an_empty_site_of_In_to_its_neighbours_Å": [2.475, 2.481, 2.49]}, "saddle": {"direction": ["[1 1 0]", null, "[0 1 -1]"], "mean_distance_from_Mg_to_its_3_nearest_O_Å": [2.05, 2.047, 2.054], "mean_distance_from_an_empty_site_of_In_to_its_neighbours_less_any_that_has_left_its_site_Å": [2.369, 2.373, 2.377]}, "barrier_eV": [1.96, 2.006, 1.953]}}, "run_times": ["r²SCAN relaxation and search for lower states of the perfect supercell, in the DFT code (160 atoms): 91 s on 16 vCPUs (AMD EPYC).", "r²SCAN relaxation and search for lower states, in the DFT code (159 atoms): 99 s on 16 vCPUs (AMD EPYC).", "r²SCAN relaxations and searches for lower states under strain of the perfect supercell, in the DFT code, 7 runs (160 atoms): 141 to 267 s each on 16 vCPUs (AMD EPYC).", "r²SCAN relaxations and searches for lower states under strain, in the DFT code (159 atoms): 863 s on 16 vCPUs (AMD EPYC).", "r²SCAN saddle search and search for lower states, in the DFT code (159 atoms): 551 s on 16 vCPUs (Intel Xeon).", "r²SCAN saddle searches and searches for lower states under strain, in the DFT code (159 atoms): 1,086 s on 16 vCPUs (Intel Xeon 6975P-C).", "HSE06 relaxation and search for lower states of the perfect supercell, in the DFT code (160 atoms): 33 s on one H200.", "HSE06 relaxation and search for lower states, in the DFT code (159 atoms): 1,979 s on 16 vCPUs (AMD EPYC 9755).", "HSE06 saddle search and search for lower states, in the DFT code (159 atoms): 1,350 s on 16 vCPUs (Intel Xeon).", "PBEsol relaxation and search for lower states of the perfect supercell, in the DFT code (160 atoms): 94 s on 8 vCPUs (AMD EPYC).", "PBEsol relaxation and search for lower states, in the DFT code (159 atoms): 152 s on 8 vCPUs (AMD EPYC).", "PBEsol saddle search and search for lower states, in the DFT code (159 atoms): 181 s on 8 vCPUs (AMD EPYC)."]}